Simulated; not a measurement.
{"formula": "Ta2MoGa", "space_group": "P4/mmm", "property": "optical response and colour of a metal", "method": {"name": "r²SCAN", "program": "dft", "known_error": "In our tests on 21 metals, its reflectance near 633 nm missed the measured one by 4 percentage points in the median, but by 19 to 28 in copper, TiN and AuAl₂, and in an earlier test by 38 in VN."}, "notes": ["The spectrum is that of independent particles, without local fields or spin–orbit coupling. The free electrons' damping isn't calculated, but taken as 0.1 eV. The transitions between bands are smeared by 0.1 eV, and their lifetimes, which would smooth peaks and dips, are left out.", "A reflectance is a flat surface's at normal incidence, and the colour is that of its mirror reflection in daylight. They and ε are means over polarisations. The film is free-standing and has that mean ε, and the sunlight is AM1.5G. The sphere is far smaller than the wavelength, and a value for a range is a mean over photon energy.", "The lowest plasmon is taken as the first energy at which ε₁ rises through zero with an ε₂ under 2, or under 5 if that zero is sharp. The strongest peak of energy loss can lie far higher. Over 8 eV ε₁ often grazes zero, so the plasmon can be many eV wide, and another zero could have counted. Its energy hasn't been tested against measurement."], "structure": {"cell": {"a": 3.34, "c": 5.923}, "sites": [["Ta", "2g", 0, 0, 0.2488], ["Mo", "1c", 0.5, 0.5, 0], ["Ga", "1d", 0.5, 0.5, 0.5]], "relaxed_in": "r²SCAN", "starting_structure": "a calculated one from the Alexandria database"}, "values": {"unscreened_plasma_energy_of_free_electrons_eV": 4.36, "least_unscreened_plasma_energy_over_polarisations_eV": 3.91, "polarisation_of_plasmon_and_onset": "across c", "lowest_plasmon_eV": 21.21, "interband_onset_eV": null, "reflectance_percent": {"450 nm": 56, "550 nm": 54, "633 nm": 55, "650 nm": 56}, "permittivity_at_633_nm": {"ε1": 7.2, "ε2": 28}, "interband_ε2": {"0.5 eV": 23, "0.75 eV": 38, "1 eV": 44, "1.25 eV": 35, "1.5 eV": 32, "2 eV": 27, "3 eV": 24, "5 eV": 13}, "colour_CIELAB": {"L*": 78, "a*": 2, "b*": -1, "C*": 2}, "sunlight_absorbed_by_an_opaque_piece_percent": 42, "daylight_through_a_10_nm_film_percent": 17, "width_of_hyperbolic_range_eV": 0.0, "absorption_of_a_small_sphere_in_water_um2_per_um3": {"400 to 700 nm": 9.1, "700 to 1350 nm": 3.8}, "mean_interband_ε2_from_800_to_2500_nm": 36}, "ground_state": {"method": "r²SCAN", "program": "dft", "energy_above_hull_meV_per_atom": 92, "magnetic_order": "none"}, "notes_on_the_results": {"notes": ["The free electrons' plasma energy is 4.36 eV (4.6 across c and 3.9 along c). The plasmon is given for light polarised across c, where the crystal conducts best. That polarisation's ε₁ first rises through zero at 0.57 eV, but with an ε₂ of 31 that is too damped to count as a plasmon. The lowest zero that is sharp, or has little loss, is the plasmon at 21.21 eV.", "Up to 8 eV, the mean ε₂ of the transitions between bands has a local peak of 45 at 1.0 eV. For light polarised across c, the ε₂ of the transitions between bands is already over 1 at 0.3 eV, the lowest energy that is looked at, so no onset is given. A clear window, in which it stays under 1 just above the plasmon, is looked for only where the plasmon lies under 5 eV.", "At 633 nm, depending on the polarisation, it reflects 54% across c and 58% along c, a contrast of 3 points by the unrounded values.", "The absorption of a small sphere of it in water has no strong, clear peak between 0.5 and 5 eV, but rises to 39 μm² per μm³ by 5 eV. The sphere's plasmon needs ε₁ near −3.5 and a small ε₂.", "From 3.06 eV to 3.73 eV, ε₁ is negative for one polarisation and positive for another. But to count as hyperbolic it has to be larger in size than ε₂ in both, and no such range is 0.05 eV wide. Within that stretch it comes nearest at 3.44 eV, where ε is −4.7 + 20i across c and 6.8 + 25i along c."]}, "run_times": {"this_property": ["r²SCAN single point with independent-particle optics (4 atoms, 810 k-points, 405-point k-mesh for the optics, 64 bands, k·p interpolation between the k-points): 36 s on 4 vCPUs (Intel Xeon)."]}}